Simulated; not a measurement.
{"formula": "Sc3Co", "space_group": "P2_12_12_1", "property": "orbital make-up of the electronic states", "method": {"name": "r²SCAN, with Löwdin's projections of the states", "program": "our DFT code", "known_error": "In our tests on 61 crystals, our DFT code and VASP agreed within 0.05 eV on a centre and 1 point on a share nine times in ten, but another choice of orbitals often changes a share by 10 to 60% of itself, and typically moves a centre by 0.1 eV, or by 0.3 for an early metal's d and 0.7 for a metal's p."}, "notes": ["Our DFT code projects the states on free atoms' orbitals, made orthogonal by Löwdin's method, and our own script averages over energy, so counts and shares are approximate.", "A shell's centre is the mean energy of the middle 80% of its filled states, over all its element's atoms, and its marks are the means around their 10% and 90% points. Its count includes its share of the bonds, so a formally empty shell has one too.", "Energies are from the Fermi level, and states are counted down to −12 eV, or −17 for Sc 3d. A shell may have gaps between its marks, so its centre is a mean and needn't be a level. Weight in a distant band can pull a mark far out, and the centre too.", "Densities of states are of both spins, and are converged to about 5%, except beside narrow peaks and in dips. Those at the Fermi level are averaged over about 0.1 eV, so beside a steep edge they take in its tail.", "The rest of the states lies in shells that aren't named, such as most elements' outer s, or in no orbital, as between the atoms. Most metals' empty p shells aren't projected on, so their neighbours' counts and shares take in part of that weight.", "The d shell of Sc is wide enough to take in part of the neighbours' states, so its weight in the filled states and at the Fermi level can be too high.", "The remaining notes are on the crystal's structure and ground state.", "r²SCAN puts the magnetic metals Cr, Fe and Co too low in energy beside many of their compounds, so one that has been made can seem unstable, most of all where that element is among its competing phases."], "caution": "The crystal's structure or ground state is in some doubt; see the notes after the results.", "values": {"filled_shells": {"Sc 3d": {"electrons_per_atom": 1.9, "centre_eV": -1.34, "lower_mark_eV": -2.6, "upper_mark_eV": -0.2}, "Co 3d": {"electrons_per_atom": 8.0, "centre_eV": -1.77, "lower_mark_eV": -2.3, "upper_mark_eV": -1.1}}, "states_at_the_fermi_level_per_eV_per_atom": 0.92, "mean_states_per_eV_per_atom_in_ranges_from_the_fermi_level": {"−1.5 to 0 eV": 0.99, "−0.3 to 0 eV": 1.0, "0 to 0.3 eV": 0.95, "0 to 1.5 eV": 1.23}, "shares_at_the_fermi_level_percent": {"Sc 3d": 70, "Co 3d": 10, "the rest": 20}, "states_at_the_fermi_level_per_eV_per_atom_of_its_element": {"Sc 3d": 0.87, "Co 3d": 0.36}}, "structure": {"cell": {"a": 5.852, "b": 6.361, "c": 8.658}, "sites": [["Sc", "4a", 0.0508, 0.187, 0.0628], ["Sc", "4a", 0.0915, 0.1731, 0.4334], ["Sc", "4a", 0.124, 0.4553, 0.7469], ["Co", "4a", 0.215, 0.8977, 0.2233]], "relaxed_in": "r²SCAN", "starting_structure": "a guess, made by putting other elements into another crystal's structure, and relaxing or resizing it with learned potentials"}, "ground_state": {"method": "r²SCAN", "program": "our DFT code", "energy_above_hull_meV_per_atom": 17, "magnetic_order": "antiferromagnetic", "kind_of_order_is_decided_in_this_method": false}, "notes_on_the_results": {"notes": ["Within 1.5 eV of the Fermi level the density of states, per eV and atom and averaged over about 0.1 eV, is highest (2.35) at the lower end of that range. Within 1.5 eV of the Fermi level it is lowest (0.48) at −0.85 eV.", "The remaining notes are on the crystal's structure and ground state.", "The magnetic order is undecided, since the lowest states are too close to rank with confidence. Only some starts reach its moments, and DFT often gives such a metal moments that the real one lacks, so this one's may not be real."]}, "run_times": {"this_property": ["Our DFT code, r²SCAN single point with density of states (16 atoms, 144 k-points, 968-point k-mesh for the density of states, spin-polarised): 4.5 min on 16 vCPUs (AMD EPYC)."]}}